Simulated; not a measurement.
{"formula": "SrPt2Sn2", "space_group": "P2_1/m", "property": "relaxed structure and formation energy", "method": {"name": "r²SCAN", "program": "our DFT code", "known_error": "On alloys and other crystals with few anions or none in our tests, it missed measured formation enthalpies by 0.05 eV per atom and volumes by 1.5% on average. Its competing phases and elements may have used any of our builds. Put on one zero, their energies agreed within 0.13 meV per atom in nine of ten, but about one magnetic run in fifty ended in another state."}, "notes": ["A learned potential took the relaxation's first steps, and DFT finished it. No distortion of lower symmetry was looked for, except any that an order of spins or orbitals brings, so the crystal may be unstable against one.", "The values with spin–orbit coupling rest on a further run, with no atom moved. All the others leave it out. In our tests on six compounds, our DFT code and VASP differed by 0.01 eV per atom on average in the coupling's effect on the formation energy.", "The hull is built from a list of measured and predicted phases of these elements, in the same method. Most of those were relaxed by a learned potential and then loosely by DFT, which in a few left the potential's cell as it was.", "In our tests the cohesive energies of 22 transition metals missed by 0.4 eV per atom on average, and a compound carries its elements' errors in proportion.", "The states at the Fermi level are averaged over about 0.1 eV.", "A label such as Pt1 counts that element's sites, in the structure's order.", "The formation energy is relative to fcc Sr (ferromagnetic in r²SCAN, unlike the real metal; the moments lower that metal by about 8 meV per Sr atom), fcc Pt and grey Sn.", "Our list of phases has no other structure of this formula, so none was compared.", "r²SCAN puts grey tin, the reference for Sn, about 0.1 eV per atom too far below white tin, the metal (against the real difference in Mehl et al., arXiv:2010.07168). So a metal's formation energy can be about 0.1 eV too high for each Sn atom, as our fit to measured intermetallics also finds, with a wide scatter. That changes its energy above the hull only where elemental Sn is a competing phase."], "structure": {"cell": {"a": 4.792, "b": 4.656, "c": 10.421, "beta": 92.88}, "sites": [["Sr", "2e", 0.2358, 0.25, 0.2462], ["Pt", "2e", 0.2694, 0.25, 0.6279], ["Pt", "2e", 0.8189, 0.25, 0.0032], ["Sn", "2e", 0.3048, 0.25, 0.8844], ["Sn", "2e", 0.7553, 0.25, 0.5031]], "relaxed_in": "r²SCAN", "before_relaxation": {"source": "a calculated one from the Open Quantum Materials Database", "space_group": "P2_1/m", "cell": {"a": 4.817, "b": 4.683, "c": 10.519, "beta": 92.68}, "sites": [["Sr", "2e", 0.2333, 0.25, 0.2456], ["Pt", "2e", 0.2671, 0.25, 0.6287], ["Pt", "2e", 0.8148, 0.25, 0.0024], ["Sn", "2e", 0.303, 0.25, 0.8835], ["Sn", "2e", 0.7539, 0.25, 0.5025]]}}, "values": {"formation_energy_eV_per_atom": -0.863, "energy_above_hull_meV_per_atom": 0, "cohesive_energy_eV_per_atom": 4.8, "band_gap_eV": 0.0, "states_at_fermi_level_per_eV_per_atom": 0.39, "unenhanced_sommerfeld_coefficient_mJ_per_K2_per_mol_of_atoms": 0.93, "density_g_per_cm3": 10.23, "volume_Å3_per_atom": 23.22, "magnetic_order": "none", "formation_energy_with_spin_orbit_eV_per_atom": -0.835, "band_gap_with_spin_orbit_eV": 0.0, "states_at_fermi_level_with_spin_orbit_per_eV_per_atom": 0.4, "dimensions_of_bonding": 3, "is_polar": false, "nearest_neighbours_Å": {"Pt–Sn": 2.67, "Sr–Pt": 3.15}, "neighbours": {"Sr": "9 Pt at 3.15 to 3.97 Å and 9 Sn at 3.50 to 3.80 Å", "Pt1": "5 Sn at 2.67 to 2.73 Å and 4 Sr (2 at 3.53 and 2 at 3.65 Å)", "Pt2": "4 Sn (3 at 2.69 and 1 at 2.70 Å), 2 Pt at 2.91 Å and 4 Sr (1 at 3.15, 2 at 3.49 and 1 at 3.86 Å) [2 more Pt at 3.84 Å]", "Sn1": "5 Pt (1 at 2.67, 3 at 2.69 and 1 at 2.70 Å) and 5 Sr (2 at 3.52, 2 at 3.69 and 1 at 3.80 Å)", "Sn2": "4 Pt (2 at 2.70, 1 at 2.72 and 1 at 2.73 Å), 4 Sn (2 at 3.31 and 2 at 3.38 Å) and 4 Sr (2 at 3.50, 1 at 3.56 and 1 at 3.62 Å)"}, "lowest_mixture_of_other_formulas": [{"formula": "Sr6Pt11Sn12", "space_group": "Ibam", "share_of_atoms": 0.892, "formation_energy_eV_per_atom": -0.857, "structure_is_from": "the Materials Project"}, {"formula": "PtSn", "space_group": "P6_3/mmc", "share_of_atoms": 0.061, "formation_energy_eV_per_atom": -0.607, "structure_is_from": "the Materials Project"}, {"formula": "SrPt2", "space_group": "Fd-3m", "share_of_atoms": 0.046, "formation_energy_eV_per_atom": -0.946, "structure_is_from": "the Materials Project"}], "energy_above_that_mixture_meV_per_atom": -17}, "notes_on_the_results": {"notes": ["The relaxed crystal is itself among the listed phases, one from OQMD.", "No lower state came from starting with parallel spins."]}, "run_times": {"relaxation_and_ground_state": ["The learned potential PET-MAD, first guess at the structure, which DFT may not use (10 atoms): 13 s on 4 vCPUs (AMD EPYC).", "Our DFT code, r²SCAN single point, 2 runs (10 atoms): 15 s (144 k-points, light settings) and 20 s (50 k-points, spin-polarised) on 4 vCPUs (AMD EPYC).", "Our DFT code, r²SCAN single point, 3 runs (10 atoms): from 9 s (144 k-points, spin-polarised, light settings) to 14 s (384 k-points) on 16 vCPUs (AMD EPYC), summing to 32 s.", "Our DFT code, r²SCAN relaxation (10 atoms, 160 k-points, 5 steps): 18 s on 16 vCPUs (AMD EPYC).", "Our DFT code, r²SCAN single point with band energies (10 atoms, 196 k-points, bands at 288 k-points): 17 s on 16 vCPUs (AMD EPYC).", "Our DFT code, r²SCAN single point with density of states (10 atoms, 96 k-points, 768-point k-mesh for the density of states): 20 s on 16 vCPUs (AMD EPYC).", "Our DFT code, r²SCAN+SOC single point with density of states (10 atoms, 96 k-points, 768-point k-mesh for the density of states): 59 s on 16 vCPUs (AMD EPYC).", "Together these used 42 vCPU-minutes."]}}